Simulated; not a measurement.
{"formula": "Li3Y2AlS6", "space_group": "C2/m", "property": "Bader charges", "method": {"name": "r²SCAN, with Bader's analysis of the density", "program": "our DFT code", "known_error": "In our tests on over 100 crystals, our DFT code's and VASP's mean charges of an element differed by 0.01 e in the median, and by about 0.3 e at most, in perchlorates, where our DFT code's match a calculation with all the electrons."}, "notes": ["A Bader charge is not an oxidation state: in a salt it's usually smaller, and in an alloy it also counts how the atoms share the space.", "Our own script averages the atoms' charges, and gives any maximum of the density on a bond between two like atoms of a non-metal or metalloid to those atoms.", "The remaining notes are on the crystal's structure and ground state.", "The gap in r²SCAN is typically 20 to 30% too narrow, by our tests."], "values": {"mean_charges_e": {"Li": 0.91, "Y": 2.02, "Al": 2.35, "S": -1.52}, "mean_basin_volumes_Å3": {"Li": 3.9, "Y": 14.0, "Al": 5.0, "S": 30.7}}, "structure": {"cell": {"a": 6.559, "b": 11.402, "c": 6.483, "beta": 109.15}, "sites": [["Li", "2a", 0, 0, 0], ["Li", "4g", 0, 0.3488, 0], ["Y", "4h", 0, 0.168, 0.5], ["Al", "2d", 0, 0.5, 0.5], ["S", "4i", 0.2706, 0, 0.7354], ["S", "8j", 0.2312, 0.3476, 0.7412]], "relaxed_in": "r²SCAN", "starting_structure": "a calculated one from the Alexandria database"}, "ground_state": {"method": "r²SCAN", "program": "our DFT code", "energy_above_hull_meV_per_atom": 67, "magnetic_order": "none"}, "run_times": {"this_property": ["Our DFT code, r²SCAN single point with Bader charges (12 atoms, 192 k-points): 17 s on 4 vCPUs (Intel Xeon)."]}}